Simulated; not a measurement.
{"formula": "Ba4PHS2", "space_group": "Imma", "property": "relaxed structure and formation energy", "method": {"name": "r²SCAN+rVV10", "program": "dft"}, "notes": ["A learned potential took the relaxation's first steps, and DFT finished it. No distortion of lower symmetry was looked for, except any that an order of spins or orbitals brings, so the crystal may be unstable against one.", "The hull is built from a list of measured and predicted phases of these elements, in the same method. Most of those were relaxed by a learned potential and then loosely by DFT, which in a few left the potential's cell as it was.", "A label such as Ba1 counts that element's sites, in the structure's order.", "The formation energy is relative to bcc Ba, black P (measured enthalpies usually start from red P or else from white P, which lies higher), H₂ molecules and orthorhombic S₈.", "Our list of phases has no other structure of this formula, so none was compared."], "caution": "Some of these results are doubtful; see the notes after them.", "structure": {"cell": {"a": 9.055, "b": 9.058, "c": 12.639}, "sites": [["Ba", "8h", 0, 0.0033, 0.2488], ["Ba", "8i", 0.2428, 0.25, 0.4977], ["P", "4c", 0.25, 0.25, 0.25], ["H", "4a", 0, 0, 0], ["S", "4b", 0, 0, 0.5], ["S", "4d", 0.25, 0.25, 0.75]], "relaxed_in": "r²SCAN+rVV10", "before_relaxation": {"source": "a calculated one from the Alexandria database", "space_group": "Imma", "cell": {"a": 9.14, "b": 9.152, "c": 12.756}, "sites": [["Ba", "8h", 0, 0.0038, 0.2492], ["Ba", "8i", 0.2415, 0.25, 0.4973], ["P", "4c", 0.25, 0.25, 0.25], ["H", "4a", 0, 0, 0], ["S", "4b", 0, 0, 0.5], ["S", "4d", 0.25, 0.25, 0.75]]}}, "values": {"formation_energy_eV_per_atom": -1.686, "energy_above_hull_meV_per_atom": 70, "cohesive_energy_eV_per_atom": 4.3, "band_gap_eV": 0.89, "gap_is_direct": true, "least_direct_gap_eV": 0.89, "density_g_per_cm3": 4.14, "volume_Å3_per_atom": 32.39, "magnetic_order": "none", "dimensions_of_bonding": 3, "is_polar": false, "nearest_neighbours_Å": {"Ba–P": 3.13, "Ba–H": 3.14, "Ba–S": 3.16}, "neighbours": {"Ba1": "1 H at 3.14 Å, 3 S (1 at 3.17 and 2 at 3.22 Å) and 2 P at 3.18 Å [BaHS₃P₂ octahedron]", "Ba2": "1 P at 3.13 Å, 3 S (2 at 3.16 and 1 at 3.19 Å) and 2 H at 3.25 Å [BaPS₃H₂ octahedron, uneven bonds]", "P": "6 Ba (2 at 3.13 and 4 at 3.18 Å)", "H": "6 Ba (2 at 3.14 and 4 at 3.25 Å)", "S1": "6 Ba (4 at 3.16 and 2 at 3.17 Å)", "S2": "6 Ba (2 at 3.19 and 4 at 3.22 Å)"}, "lowest_mixture_of_other_formulas": [{"formula": "Ba4P2S", "space_group": "I-42d", "share_of_atoms": 0.438, "formation_energy_eV_per_atom": -1.633, "structure_is_from": "our own calculations"}, {"formula": "BaS", "space_group": "Fm-3m", "share_of_atoms": 0.375, "formation_energy_eV_per_atom": -2.448, "structure_is_from": "the Materials Project"}, {"formula": "BaH2", "space_group": "Pnma", "share_of_atoms": 0.188, "formation_energy_eV_per_atom": -0.661, "structure_is_from": "the Materials Project"}], "energy_above_that_mixture_meV_per_atom": 70}, "notes_on_the_results": {"notes": ["Through its 2 P, 1 H and 3 S, Ba1 shares edges with 12 Ba, and corners with 6 Ba (Ba–H/S/P–Ba 180°). Through its 1 P, 2 H and 3 S, Ba2 shares edges with 12 Ba, and corners with 6 Ba (Ba–P/S/H–Ba 180°).", "No moments survive from a start with parallel spins.", "The band gap is direct, at Γ.", "At its size, the gap in r²SCAN+rVV10 is typically 20 to 40% too narrow, by our tests, and can be under half the real one."], "on_the_method": {"known_error": "On compounds with a large volume per atom in our tests, it missed measured formation enthalpies by 0.06 eV per atom and volumes by 1.7% on average. Its competing phases and elements may have used any of our builds. Put on one zero, their energies agreed within 0.13 meV per atom in nine of ten, but about one magnetic run in fifty ended in another state."}}, "run_times": {"relaxation_and_ground_state": ["The learned potential PET-MAD, first guess at the structure, which DFT may not use (16 atoms): 10 s on 4 vCPUs (AMD EPYC).", "r²SCAN+rVV10 single point (16 atoms, 16 k-points, spin-polarised): 19 s on 4 vCPUs (Intel Xeon).", "r²SCAN+rVV10 relaxation, 2 runs (16 atoms): 15 s (72 k-points, 2 steps) and 19 s (48 k-points, 5 steps) on 16 vCPUs (Intel Xeon).", "r²SCAN+rVV10 single point with band energies (16 atoms, 48 k-points, bands at 51 k-points): 17 s on 16 vCPUs (Intel Xeon).", "r²SCAN+rVV10 single point with band energies (16 atoms, 48 k-points, bands at 4 k-points): 41 s on 4 vCPUs (Intel Xeon).", "Together these used 18 vCPU-minutes."]}}